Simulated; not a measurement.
{"series": "Ni(CH3N(CH3)CH2CHN(CH3)CH3)Cl2*, on the clean faces of conductors", "what_changes": "the face", "about": "These values are gathered from the members' own records, and the series may have further members that aren't given here. A pair of members is compared in the methods that have both. The methods disagree on it if two put it in opposite orders, each by more than any stated margin, and it's otherwise too close to tell if one is within that margin. Signs are counted likewise. A percentage is null where the mean size is within the margin. Agreement between methods doesn't show that they're right.", "quantities": [{"quantity": "the energy of Ni(solid) + 6 CH4(g) + 2 NH3(g) + 2 HCl(g) → Ni(CH3N(CH3)CH2CHN(CH3)CH3)Cl2* + 8.5 H2(g), in eV", "methods_and_checks": ["Plane-wave PAW DFT. rev-vdW-DF2 made the structures and vibrations, from starts that learned potentials proposed, and r²SCAN+rVV10, optB88-vdW and RPBE are single points on those structures. optB88-vdW is close kin to rev-vdW-DF2, so their agreement shows little, and RPBE has no dispersion, so it binds large fragments too weakly. A star marks what is adsorbed. Each fragment is alone in its cell on a clean face, where a film that grows is crowded and rough. Energies are electronic, with no zero-point energy unless they say so. Against 9 binding energies of H, O and small molecules on Ru, Rh and Ir, derived from measurements, the mean absolute error was 0.33 eV (29% of the mean size) in rev-vdW-DF2, 0.49 (43%) in r²SCAN+rVV10, 0.33 (29%) in optB88-vdW and 0.29 (25%) in RPBE. In rev-vdW-DF2, all of them were too strong. RPBE's error is mostly that of NH₃ and two alkanes, which it binds too weakly or not at all. In rev-vdW-DF2, 7 differences between them of over 0.2 eV (0.61 on average) were 25% off, and 100% had the right sign. So rev-vdW-DF2 missed our pass mark (0.2 eV and 25%, with differences under 50% off and 85% right in sign). Trends between faces are barely tested. No measured case had a halogen, a precursor or a large ligand, or was on Mo or a compound. In all 26 whole reactions that were checked against tabulated enthalpies (of metal halides, carbonyls and RuO₄), all four methods put the way from the gaseous precursor to the film too far uphill, by a mean 1.6 to 1.9 eV a molecule (47% to 57% of the mean size). Their spread doesn't show this error, and how it's shared among the steps is unknown."], "members": [{"member": "Ni(111)", "note": "In DFT 1 of its 5 starts didn't stay whole, and the lowest of those became Ni(CH3N(CH3)CH2CHN(CH3)CH3)Cl* + Cl*, so this minimum may be a high and short-lived one, whose energy is no guide to how strongly the face binds it.", "rev-vdW-DF2": 2.65, "r²SCAN+rVV10": 2.58, "optB88-vdW": 2.36, "RPBE": 7.0}, {"member": "NiAl(100)", "note": "In DFT 1 of its 5 starts didn't stay whole, and the lowest of those became NiCl2* + CH3N(CH3)CH2CHN(CH3)CH3*, so this minimum may be a high and short-lived one, whose energy is no guide to how strongly the face binds it.", "rev-vdW-DF2": 0.06, "r²SCAN+rVV10": 0.44, "optB88-vdW": -0.28, "RPBE": 3.8}, {"member": "NiAl(110)", "note": "In DFT 2 of its 5 starts didn't stay whole, and the lowest of those became Ni(CH3N(CH3)CH2CHN(CH3)CH3)Cl* + Cl*, so this minimum may be a high and short-lived one, whose energy is no guide to how strongly the face binds it.", "rev-vdW-DF2": 3.31, "r²SCAN+rVV10": 3.92, "optB88-vdW": 2.94, "RPBE": 7.17}, {"member": "NiSi(010)", "note": "In DFT 1 of its 5 starts didn't stay whole, and the lowest of those became Ni(CH3N(CH3)CH2CHN(CH3)CH3)* + 2 Cl*, so this minimum may be a high and short-lived one, whose energy is no guide to how strongly the face binds it. ", "rev-vdW-DF2": 2.45, "r²SCAN+rVV10": 2.65, "optB88-vdW": 2.25, "RPBE": 6.6}, {"member": "NiSi₂(111)", "note": "In DFT 1 of its 4 starts didn't stay whole, and the lowest of those became Ni(CH3N(CH3)CH2CHN(CH3)CH3)Cl* + Cl*, so this minimum may be a high and short-lived one, whose energy is no guide to how strongly the face binds it.", "rev-vdW-DF2": 4.5, "r²SCAN+rVV10": 4.68, "optB88-vdW": 4.14, "RPBE": 7.98}, {"member": "δ-Ni₂Si(100)", "note": "In DFT 1 of its 5 starts didn't stay whole, and the lowest of those became Ni(CH3N(CH3)CH2CHN(CH3)CH3)Cl* + Cl*, so this minimum may be a high and short-lived one, whose energy is no guide to how strongly the face binds it.", "rev-vdW-DF2": 1.89, "r²SCAN+rVV10": 2.2, "optB88-vdW": 1.71, "RPBE": 5.91}], "agreement": {"margin": 0.05, "all methods but RPBE": {"on_each_member's_sign": {"agree": 5, "disagree": 1}, "on_each_pair's_order": {"agree": 14, "disagree": 1}}, "all methods": {"on_each_member's_sign": {"agree": 5, "disagree": 1}, "on_each_pair's_order": {"agree": 14, "disagree": 1}}, "r²SCAN+rVV10 against rev-vdW-DF2": {"on_each_member's_sign": {"agree": 6, "disagree": 0}, "on_each_pair's_order": {"agree": 14, "disagree": 1}, "mean_difference": 0.268, "mean_absolute_difference_as_percent_of_the_mean_size": 11.8, "mean_absolute_difference_in_changes_between_members_as_percent_of_their_mean_size": 15.4}, "optB88-vdW against rev-vdW-DF2": {"on_each_member's_sign": {"agree": 5, "disagree": 1}, "on_each_pair's_order": {"agree": 15, "disagree": 0}, "mean_difference": -0.29, "mean_absolute_difference_as_percent_of_the_mean_size": 11.7, "mean_absolute_difference_in_changes_between_members_as_percent_of_their_mean_size": 5.6}, "RPBE against rev-vdW-DF2": {"on_each_member's_sign": {"agree": 6, "disagree": 0}, "on_each_pair's_order": {"agree": 15, "disagree": 0}, "mean_difference": 3.93, "mean_absolute_difference_as_percent_of_the_mean_size": 158.8, "mean_absolute_difference_in_changes_between_members_as_percent_of_their_mean_size": 21.5}}}]}